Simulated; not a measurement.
{"formula": "NiIrSe4", "space_group": "C2/m", "property": "orbital make-up of the electronic states", "method": {"name": "r²SCAN+rVV10, with Löwdin's projections of the states", "program": "our DFT code", "known_error": "In our tests on 61 crystals, our DFT code and VASP agreed within 0.05 eV on a centre and 1 point on a share nine times in ten, but another choice of orbitals often changes a share by 10 to 60% of itself, and typically moves a centre by 0.1 eV, or by 0.3 for an early metal's d and 0.7 for a metal's p."}, "notes": ["Our DFT code projects the states on free atoms' orbitals, made orthogonal by Löwdin's method, and our own script averages over energy, so counts and shares are approximate.", "A shell's centre is the mean energy of the middle 80% of its filled states, over all its element's atoms, and its marks are the means around their 10% and 90% points. Its count includes its share of the bonds, so a formally empty shell has one too.", "Energies are from the Fermi level, and states are counted down to −12 eV, or −17 for Se 4p. A shell may have gaps between its marks, so its centre is a mean and needn't be a level. Weight in a distant band can pull a mark far out, and the centre too.", "Densities of states are of both spins, and are converged to about 5%, except beside narrow peaks and in dips. Those at the Fermi level are averaged over about 0.1 eV, so beside a steep edge they take in its tail.", "The rest of the states lies in shells that aren't named, such as most elements' outer s, or in no orbital, as between the atoms. Most metals' empty p shells aren't projected on, so their neighbours' counts and shares take in part of that weight.", "These states are calculated without spin–orbit coupling, which would split Ir 5d and Se 4p."], "values": {"filled_shells": {"Ni 3d": {"electrons_per_atom": 8.6, "centre_eV": -2.6, "lower_mark_eV": -4.3, "upper_mark_eV": -1.5}, "Ir 5d": {"electrons_per_atom": 7.6, "centre_eV": -2.87, "lower_mark_eV": -5.5, "upper_mark_eV": -0.7}, "Se 4p": {"electrons_per_atom": 4.3, "centre_eV": -3.63, "lower_mark_eV": -6.1, "upper_mark_eV": -0.8}}, "states_at_the_fermi_level_per_eV_per_atom": 0.32, "mean_states_per_eV_per_atom_in_ranges_from_the_fermi_level": {"−1.5 to 0 eV": 0.75, "−0.3 to 0 eV": 0.48, "0 to 0.3 eV": 0.33, "0 to 1.5 eV": 0.47}, "shares_at_the_fermi_level_percent": {"Se 4p": 60, "Ir 5d": 23, "Ni 3d": 12, "the rest": 5}, "states_at_the_fermi_level_per_eV_per_atom_of_its_element": {"Ni 3d": 0.22, "Ir 5d": 0.45, "Se 4p": 0.29}}, "structure": {"cell": {"a": 11.828, "b": 3.63, "c": 6.268, "beta": 121.74}, "sites": [["Ni", "2a", 0, 0, 0], ["Ir", "2d", 0, 0.5, 0.5], ["Se", "4i", 0.1265, 0, 0.7981], ["Se", "4i", 0.3785, 0, 0.7217]], "relaxed_in": "r²SCAN+rVV10", "starting_structure": "a calculated one from the Alexandria database"}, "ground_state": {"method": "r²SCAN+rVV10", "program": "our DFT code", "energy_above_hull_meV_per_atom": 39, "magnetic_order": "none"}, "notes_on_the_results": {"notes": ["Within 1.5 eV of the Fermi level the density of states, per eV and atom and averaged over about 0.1 eV, is highest (1.29) at the lower end of that range. Within 1.5 eV of the Fermi level it is lowest (0.32) at +0.05 eV."]}, "run_times": {"this_property": ["Our DFT code, r²SCAN+rVV10 single point with density of states (6 atoms, 11×11×11 k-mesh, 21×21×21 k-mesh for the density of states): 97 s on 16 vCPUs (Intel Xeon)."]}}